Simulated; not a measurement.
{"formula": "KCoF3", "space_group": "Pm-3m", "property": "the phonon spectrum, its stability, and the vibrational entropy and zero-point energy", "method": {"name": "harmonic phonons, starting from the crystal as relaxed in r²SCAN+U (U = 2.3 eV on Co)", "program": "dft", "settings": {"functional": "r2SCAN+U"}, "run_in": "r²SCAN+U", "as_run": ["Harmonic phonons with r²SCAN+U, by frozen waves at 8 distinct wavevectors, interpolated by phonopy from a superlattice that is at least 14 Å across. With its moments it has less symmetry than is printed, which can split modes. No Born charges could be had, so the LO–TO splitting is left out near Γ, and the top of each band of modes may be too low."], "by_quantity": ["standard entropy: r²SCAN+U, harmonic, at 298 K", "heat capacity: r²SCAN+U, harmonic, at constant volume, at 298 K", "highest phonon at Γ without LO–TO splitting: r²SCAN+U, harmonic"], "in_general": "Force constants come from frozen waves, after relaxing the crystal again if the functional is another, and the LO–TO splitting from Born charges. Anharmonicity is left out, so a structure that heat keeps stable can have imaginary modes. Soft modes depend strongly on the cell, and therefore on the functional. Nine in ten simple crystals' entropies lie within 6% of measured ones (76 tests; CRC Handbook; Robie and Hemingway, 1995). The DFT code gives the forces and Born charges. Our own scripts find the force constants and frequencies at the calculated wavevectors. phonopy interpolates between them, and the scripts sum over its modes."}, "values": {"has_no_imaginary_phonon_by_r²SCAN+U": true, "lowest_optical_phonon_at_Γ_(negative_if_imaginary)_by_r²SCAN+U_in_cm⁻¹": 125, "highest_phonon_at_Γ_without_the_LO_shift_by_r²SCAN+U_in_cm⁻¹": 446, "lowest_phonon_among_the_waves_that_double_the_cell_(negative_if_imaginary)_by_r²SCAN+U_in_cm⁻¹": 44, "most_imaginary_phonon_(negative_or_0_if_there_is_none)_by_r²SCAN+U_in_cm⁻¹": 0, "top_of_the_phonon_spectrum_by_r²SCAN+U_in_cm⁻¹": 539, "mean_phonon_frequency_by_r²SCAN+U_in_cm⁻¹": 221, "ratio_of_the_lowest_phonon_gap's_upper_edge_to_its_lower_(1_if_there_is_no_gap)_by_r²SCAN+U": 1, "zero-point_energy_by_r²SCAN+U_in_meV_per_atom": 41.2, "vibrational_entropy_at_298_K_by_r²SCAN+U_in_J/(K·mol_of_atoms)": 28.5, "harmonic_heat_capacity_at_298_K_by_r²SCAN+U_in_J/(K·mol_of_atoms)": 22.3}, "structure": {"cell": {"a": 4.064}, "sites": [["K", "1a", 0, 0, 0], ["Co", "1b", 0.5, 0.5, 0.5], ["F", "3c", 0, 0.5, 0.5]], "relaxed_in": "r²SCAN+U (U = 2.3 eV on Co)", "starting_structure": "a measured one from the Crystallography Open Database"}, "notes_on_the_results": {"notes": ["Harmonic phonons with r²SCAN+U, by frozen waves at 8 distinct wavevectors, interpolated by phonopy from a superlattice that is at least 14 Å across. With its moments it has less symmetry than is printed, which can split modes. No Born charges could be had, so the LO–TO splitting is left out near Γ, and the top of each band of modes may be too low.", "Stability: no mode is imaginary at the wavevectors that were calculated, and the interpolation finds none between them, though it can miss a weak instability to a uniform strain.", "At Γ the optical modes are at 125 (×2), 132, 157 (×2), 184, 204, 223 (×2), 438 and 446 (×2) cm⁻¹. The whole spectrum's top is 539 cm⁻¹.", "On the zone's boundary, where a wave doubles the cell, the lowest mode at each point is 44 cm⁻¹ at R, 55 cm⁻¹ at M and 95 cm⁻¹ at X. The softest has 100% of its kinetic energy on F. F moves furthest.", "The spectrum has no gap wider than 6 cm⁻¹.", "The mean frequency is 221 cm⁻¹. By element it is 124 for K, 232 for Co and 251 for F. At 298 K the root-mean-square displacement along one axis is 0.121 Å for K, 0.073 Å for Co and 0.127 Å for F.", "The zero-point energy is 41.2 meV per atom, and the vibrational free energy, with it, is −2 meV per atom at 298 K, −119 at 600 K and −333 at 1000 K. At 298 K the entropy is 28.5 and the heat capacity at constant volume 22.3 J/(K·mol of atoms), which is 89% of 3R. These leave out anharmonicity, thermal expansion and the spins' part.", "Dispersion: every mode's frequency in cm⁻¹ along three lines from Γ, in the reciprocal axes of the conventional cell, up to the wave that doubles the primitive cell. A point with * is interpolated. The moments make some equivalent directions unlike. Each line is only one of those, and its indices don't say how it lies beside the spins' layers.", "Along (ζ, 0, 0), ζ = 0: 0 (×3), 125 (×2), 132, 157 (×2), 184, 204, 223 (×2), 438, 446 (×2); ζ = 1/8*: 31, 33, 62, 127, 128, 144, 158, 159, 183, 208, 222, 239, 439, 446, 454; ζ = 1/4*: 57, 61, 110, 126, 129, 159, 163, 168, 181, 207, 218, 273, 439, 447, 470; ζ = 3/8*: 80, 82, 117, 121, 142, 162, 167, 176, 185, 202, 212, 307, 439, 445, 473; ζ = 1/2: 95, 101, 104, 109, 153, 164, 169, 172, 189, 199, 209, 324, 438, 444, 467.", "Along (ζ, ζ, 0), ζ = 0: as above; ζ = 1/8*: 49, 51, 82, 130, 133, 148, 157, 165, 179, 215, 230, 247, 434, 443, 472; ζ = 1/4: 82, 86, 120, 129, 132, 158, 159, 170, 192, 202, 250, 284, 398, 441, 516; ζ = 3/8*: 83, 104, 118, 119, 127, 165, 168, 173, 183, 232, 278, 292, 353, 438, 517; ζ = 1/2: 55, 106, 122, 123, 145, 166, 169, 172, 182, 252, 287, 297, 328, 439, 509.", "Along (ζ, ζ, ζ), ζ = 0: as above; ζ = 1/8*: 62 (×2), 99, 139 (×2), 147, 165 (×2), 171, 231 (×2), 254, 436 (×2), 486; ζ = 1/4*: 93 (×2), 126, 134, 136 (×2), 178, 192 (×2), 238 (×2), 280, 401 (×2), 528; ζ = 3/8*: 81, 85 (×2), 121 (×2), 125, 222 (×2), 229, 254 (×2), 261, 353 (×2), 528; ζ = 1/2: 44, 53 (×2), 126 (×2), 132, 232 (×2), 239, 262, 277 (×2), 328 (×2), 539."]}, "run_times": {"this_calculation": ["r²SCAN+U single point, 12 runs (10 atoms, 4×4×4 k-mesh, spin-polarised): 13 to 84 s each on 4 vCPUs (AMD EPYC), summing to 12 min.", "r²SCAN+U single point, 30 runs (spin-polarised): from 21 s (20 atoms, 32 k-points) to 95 s (40 atoms, 16 k-points) on 16 vCPUs, summing to 26 min.", "PBEsol+U single point, 8 runs (10 atoms, spin-polarised): from 4 s (48 k-points, light settings) to 69 s (4×4×4 k-mesh) on 4 vCPUs (AMD EPYC), summing to 2.1 min.", "PBEsol+U search for the lowest filling of the orbitals, 3 runs (10 atoms, 16 k-points, spin-polarised, light settings): 3 to 39 s each on 4 vCPUs (AMD EPYC), summing to 59 s.", "PBEsol+U relaxation (10 atoms, 4×4×4 k-mesh, spin-polarised, 7 steps): 65 s on 4 vCPUs (AMD EPYC).", "PBEsol+U relaxation, 2 runs (10 atoms, spin-polarised): 16 s (4×4×4 k-mesh, 6 steps) and 31 s (300 k-points, 2 steps) on 16 vCPUs (AMD EPYC).", "PBEsol+U single point with band energies, 2 runs (10 atoms, 300 k-points, spin-polarised): 8 s (bands at 78 k-points) and 9 s (bands at 136 k-points) on 16 vCPUs (AMD EPYC).", "PBEsol+U single point with band energies (10 atoms, 300 k-points, bands at 11 k-points, spin-polarised): 21 s on 4 vCPUs (AMD EPYC).", "PBEsol+U DFPT permittivity and Born charges with their ground state (10 atoms, 4×4×4 k-mesh, spin-polarised): 24 s on 16 vCPUs (AMD EPYC).", "phonopy, phonon spectrum and thermal properties from given force constants (5 atoms): 2 s on 4 vCPUs (Intel Xeon).", "phonopy, phonon dispersion from given force constants (5 atoms): 2 s on 4 vCPUs (Intel Xeon).", "Together these used 8.5 vCPU-hours."]}}